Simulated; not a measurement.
{"fragment": "CH3NH2", "formula": "CH5N", "face": "PtSi(011)", "about": "Part of a network of reactions for the thermal atomic layer deposition of PtSi on itself. The slab was cut from the crystal at rev-vdW-DF2's lattice (a = 5.657, b = 3.626, c = 5.967 Å), and is 8.2 Å thick, with its lowest 50% of atoms held and Si outermost. In rev-vdW-DF2 it had the lowest surface energy of 37 endings of 9 low-index faces that aren't polar, each in its smallest cell, at chemical potentials midway between those of the film's equilibria with its two neighbouring solids. In rev-vdW-DF2's tests of this slab with Cl, CO and an adatom, a finer k-mesh than the energies' moved an energy of adsorption by up to 0.02 eV (1.4%), and more held layers by 0.11 eV (9.7%), where the percentages are of those energies' mean size.", "method": "Plane-wave PAW DFT. rev-vdW-DF2 made the structures and vibrations, from starts that learned potentials proposed, and r²SCAN+rVV10, optB88-vdW and RPBE are single points on those structures. optB88-vdW is close kin to rev-vdW-DF2, so their agreement shows little, and RPBE has no dispersion, so it binds large fragments too weakly. A star marks what is adsorbed. Each fragment is alone in its cell on a clean face, where a film that grows is crowded and rough. Energies are electronic, with no zero-point energy unless they say so. The slab is Pt48Si48, with its lowest 48 atoms held, in a cell of 1.58 nm² by 25 Å, with a dipole correction. Its k-mesh is 2×2 shifted for structures and 2×2 shifted for energies, which are extrapolated from a Gaussian smearing of 0.2 eV. Each energy had a search for lower electronic states. rev-vdW-DF2's also tested for a magnet, and the other methods have spin only where it found one. Free molecules and solids were relaxed in rev-vdW-DF2 too, in cells and meshes of their own, and each method has one cutoff for them and the slab. Atoms count as bonded within 1.22 times the sum of their covalent radii plus 0.1 Å, and hollows of different stacking aren't told apart. Wavenumbers are with the slab held still, so by the reduced mass the stretch of a bond to one of its atoms is too low, by up to about half where that atom is much the lighter.", "search": "The learned potential PET-MAD relaxed 40 starts, which were made by docking it at random sites. It then tried 16 changes to the lowest. Another learned potential relaxed 96 more starts. DFT relaxed 4 of the proposed structures.", "known_errors": ["Against 9 binding energies of H, O and small molecules on Ru, Rh and Ir, derived from measurements, the mean absolute error was 0.33 eV (29% of the mean size) in rev-vdW-DF2, 0.49 (43%) in r²SCAN+rVV10, 0.33 (29%) in optB88-vdW and 0.29 (25%) in RPBE. In rev-vdW-DF2, all of them were too strong. RPBE's error is mostly that of NH₃ and two alkanes, which it binds too weakly or not at all. In rev-vdW-DF2, 7 differences between them of over 0.2 eV (0.61 on average) were 25% off, and 100% had the right sign. So rev-vdW-DF2 missed our pass mark (0.2 eV and 25%, with differences under 50% off and 85% right in sign). Trends between faces are barely tested. No measured case had a halogen, a precursor or a large ligand, or was on Mo or a compound.", "A random 75 early fragments were searched again, about three times as hard and from another seed. In rev-vdW-DF2 that found a state over 0.1 eV lower (3% of a mean formation energy) in 6 of them, by at most 0.8 eV. The larger ones among them had had about 50 to 65 starts on PET-MAD, where later ones have 112."], "adsorption_energy_eV": {"reaction": "CH3NH2(g) → CH3NH2*", "rev-vdW-DF2": -1.51, "r²SCAN+rVV10": -1.76, "optB88-vdW": -1.5, "RPBE": -0.9, "range": "0.86 eV, 61% of their mean size (0.26 eV without RPBE)", "signs": "agree"}, "formation_energy_eV": {"reaction": "CH4(g) + NH3(g) → CH3NH2* + H2(g)", "rev-vdW-DF2": -0.47, "r²SCAN+rVV10": -0.61, "optB88-vdW": -0.47, "RPBE": 0.26, "range": "0.87 eV, 192% of their mean size (0.14 eV without RPBE)", "signs": "differ, but only by RPBE's"}, "desorption": {"about": "Whole, by detailed balance with an ideal gas, assuming that every collision sticks with no barrier, on 15 sites a nm². It may react sooner. The adsorbate's atoms vibrate harmonically on a rigid slab, with imaginary modes and those under 50 cm⁻¹ raised to that, which understates the entropy of what is loosely bound.", "°C": [200, 300, 400], "rev-vdW-DF2_zero_point_change_on_adsorbing_eV": 0.1, "free_energy_of_adsorption_at_10_Pa_eV": {"rev-vdW-DF2": [-0.22, 0.02, 0.27], "r²SCAN+rVV10": [-0.48, -0.23, 0.01], "optB88-vdW": [-0.21, 0.03, 0.28], "RPBE": [0.38, 0.63, 0.87]}, "log10_rate_constant_per_s": {"rev-vdW-DF2": [1.8, 4.3, 6.1], "r²SCAN+rVV10": [-0.9, 2.1, 4.2], "optB88-vdW": [1.9, 4.4, 6.2], "RPBE": [8.2, 9.7, 10.6], "range": [9.1, 7.6, 6.4], "range_without_RPBE": [2.8, 2.3, 2.0]}}, "in_rev-vdW-DF2": {"bonded": "N to 1 Si", "bonds_to_the_slab_Å": {"N5–Si(s)": [1.94]}, "own_bonds_Å": {"C1–H2": 1.1, "C1–H3": 1.1, "C1–H4": 1.1, "C1–N5": 1.5, "N5–H6": 1.03, "N5–H7": 1.03}, "bader_charge_e": 0.02, "bader_charges_e": {"C1": 0.27, "H2": 0.03, "H3": 0.06, "H4": 0.06, "N5": -1.21, "H6": 0.4, "H7": 0.4}, "work_function_eV": {"clean": 5.07, "with_it": 4.2}, "largest_move_of_a_slab_atom_Å": 0.21, "wavenumbers_cm-1": "55 77 102 221 224 406 689 950 999 1038 1233 1281 1401 1443 1444 1556 2961 3049 3053 3275 3341", "poses_and_their_eV_above_it_on_the_structures_mesh": [["N to 1 Si", 0.0], ["N to 1 Si", 0.02]], "structure_Å": "C1 0.00 0.00 2.23; H2 0.01 0.02 3.33; H3 -0.07 -1.03 1.87; H4 0.91 0.45 1.83; N5 -1.17 0.77 1.71; H6 -1.13 1.75 2.03; H7 -2.05 0.37 2.07; Si(s) -1.37 0.85 -0.21"}, "run_times": ["a search for a fragment's poses with the learned potential PET-MAD (103 atoms): 247 s on 16 vCPUs (Intel Xeon).", "relaxations with a learned potential, and not DFT (103 atoms): 18 s on one shared H100.", "rev-vdW-DF2 relaxation of a slab, 5 runs (96 to 103 atoms): 43 to 316 s each on 16 vCPUs (AMD EPYC, Intel Xeon).", "rev-vdW-DF2 single point on a slab, with a search for lower electronic states, 3 runs (96 to 103 atoms): 25 to 295 s each on 16 vCPUs (AMD EPYC).", "r²SCAN+rVV10 single point on a slab, with a search for lower electronic states, 2 runs (96 to 103 atoms): 137 to 157 s each on 16 vCPUs (AMD EPYC).", "optB88-vdW single point on a slab, with a search for lower electronic states, 2 runs (96 to 103 atoms): 42 to 50 s each on 16 vCPUs (AMD EPYC).", "RPBE single point on a slab, with a search for lower electronic states, 2 runs (96 to 103 atoms): 25 to 47 s each on 16 vCPUs (AMD EPYC).", "rev-vdW-DF2 force constants of an adsorbate by finite differences in the DFT code, 2 runs (103 atoms): 498 to 654 s each on 16 vCPUs (AMD EPYC, Intel Xeon)."]}